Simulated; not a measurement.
{"formula": "Sr2Cr2F10·H2O", "space_group": "Cmce", "property": "magnetic ground state among collinear orders", "method": {"name": "r²SCAN+U (U = 1 eV on Cr)", "program": "dft", "known_error": "On oxides and halides with a U in our tests, it told rightly whether a magnet has a net moment or is an antiferromagnet in 158 of 184, missed measured ordered moments by 0.3 μB on average, and gave an order to 10 of 11 that really have none. Its competing phases and elements may have used any of our builds. Put on one zero, their energies agreed within 0.13 meV per atom in nine of ten, but about one magnetic run in fifty ended in another state."}, "notes": ["The moments are spins alone, and a site's is that within a sphere whose radius is about 0.4 of its atom's shortest bond.", "A label such as Cr1 counts that element's sites, in the structure's order.", "In our tests on five chlorides and bromides, the gap in r²SCAN with a U was up to 1.5 eV too narrow. We have tested no fluoride, whose gap may be several eV too narrow."], "caution": "Some of these results are doubtful; see the notes after them.", "values": {"magnetic_order": "antiferromagnetic", "kind_of_order_is_decided_in_this_method": false, "net_moment_μB_per_formula_unit": 0.0, "site_moments_μB": {"Cr1": [2.4, -2.4], "Cr2": [2.38, -2.38]}, "list_of_orders": [{"order": "spins opposed in all of the Cr1–Cr1 pairs at 3.89 Å, all of the Cr2–Cr2 pairs at 4.89 Å, none of the Cr1–Cr1 pairs at 5.54 Å and none of the Cr2–Cr2 pairs at 7.40 Å", "energy_meV_per_magnetic_atom": -2.6}, {"order": "the ground state's order (spins opposed in all of the Cr1–Cr1 pairs at 3.89 Å, all of the Cr2–Cr2 pairs at 4.89 Å, none of the Cr1–Cr1 pairs at 5.54 Å and all of the Cr2–Cr2 pairs at 7.40 Å)", "energy_meV_per_magnetic_atom": -2.6}, {"order": "spins opposed in all of the Cr1–Cr1 pairs at 3.89 Å, all of the Cr2–Cr2 pairs at 4.89 Å, all of the Cr1–Cr1 pairs at 5.54 Å and none of the Cr2–Cr2 pairs at 7.40 Å", "energy_meV_per_magnetic_atom": -2.6}, {"order": "parallel spins", "energy_meV_per_magnetic_atom": 0}]}, "structure": {"cell": {"a": 7.776, "b": 19.723, "c": 10.746}, "sites": [["Sr", "8e", 0.25, 0.2188, 0.25], ["Sr", "8f", 0, 0.1183, 0.5469], ["Cr", "8e", 0.25, 0.0343, 0.25], ["Cr", "8f", 0, 0.1841, 0.9338], ["O", "8f", 0, 0.085, 0.9546], ["H", "16g", 0.103, 0.0615, 0.9235], ["F", "8f", 0, 0.0308, 0.2128], ["F", "8f", 0, 0.1797, 0.7554], ["F", "8f", 0, 0.1988, 0.1105], ["F", "8f", 0, 0.2191, 0.3998], ["F", "16g", 0.202, 0.1046, 0.3653], ["F", "16g", 0.2104, 0.0339, 0.6271], ["F", "16g", 0.2423, 0.1885, 0.9225]], "relaxed_in": "r²SCAN+U (U = 1 eV on Cr)", "starting_structure": "a measured one from the Crystallography Open Database"}, "ground_state": {"method": "r²SCAN+U", "program": "dft", "energy_above_hull_meV_per_atom": 0}, "notes_on_the_results": {"notes": ["By their coarse meshes of k-points, the list's energies can be several meV off.", "The magnetic order is undecided, since the lowest states are too close to rank with confidence. One of them has a net moment of 3.0 μB per formula unit, and the values are for another. Spins are opposed in all of the Cr1–Cr1 pairs at 3.89 Å and in all of the Cr2–Cr2 pairs at 4.89 Å. The pairs that F bridges at over 140° are Cr–F–Cr at 3.89 Å (156°), all opposed.", "This is the lowest state found from 43 collinear starts. The list's distances and energies, per Cr, are from rougher runs with fewer k-points, on the structure relaxed from parallel spins. With the full k-points, and relaxed only where that promised a gain, this state lies 2.6 meV per Cr below parallel spins. Relaxing this order promised next to no gain, so its structure is the one to which the parallel start relaxed. The gap depends on the order: in r²SCAN+U and on the same k-points, another state, with a net moment of 3.0 μB per formula unit, has a gap that is 0.08 eV narrower. The list leaves out further states, from −2.6 up."]}}